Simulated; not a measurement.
{"formula": "V3C2", "space_group": "R-3c", "property": "surface energy and work function", "of": {"face": "(1 0 -1 0)", "termination": "V3C2, with V3C2 at 1.46 Å beneath it as cut"}, "method": {"name": "r²SCAN on a slab", "program": "dft", "known_error": "In our r²SCAN tests, work functions were 0.2 eV too low on average and up to 0.7 (37 faces of 16 crystals), and five elements' mean surface energies within 21% of measurement; compounds' are untested."}, "notes": ["The surface stress is rough: in our test on one face of a metal, it went from 0.8 to 1.9 N/m with the mesh and the thickness.", "The cut breaks 51.7 V–V (2.81 to 2.98 Å) and 23.0 V–C (1.99 to 2.07 Å) bonds per nm², for the two new faces together.", "The slab is bare and stoichiometric. A learned potential (PET-OMat) chose its cut and starting positions, from which r²SCAN relaxed it. A reconstruction may have been missed, and no other thickness was tried."], "caution": "The crystal's structure or ground state is in some doubt; see the notes after the results.", "values": {"surface_energy_J_per_m2": 3.64, "work_function_eV": 3.84, "tensile_surface_stress_averaged_over_directions_N_per_m": 0.4, "outer_atoms_move_out_from_slab_middle_A": {"V": -0.14, "C": {"least": -0.03, "greatest": 0.08}}}, "structure": {"cell": {"a": 5.06, "c": 13.755}, "sites": [["V", "18e", 0.321, 0, 0.25], ["C", "12c", 0, 0, 0.157]], "relaxed_in": "r²SCAN", "starting_structure": "a calculated one from the Alexandria database", "slab": {"atoms": 80, "thickness_A": 11.7, "surface_cell": {"a": 5.06, "b": 13.75, "gamma": 90.0}}}, "ground_state": {"method": "r²SCAN", "program": "dft", "energy_above_hull_meV_per_atom": 53, "magnetic_order": "none"}, "notes_on_the_results": {"notes": ["Another cut of this face gives 3.53 J/m².", "The remaining notes are on the crystal's structure and ground state.", "Another structure of this formula, one built by analogy with a form of Cr₃C₂, in space group Cmcm, lies 26 meV per atom below the crystal."]}, "run_times": {"this_property": ["The learned potential PET-OMat, first guess at the structure, which DFT may not use (10 atoms): 8 s on 4 vCPUs (Intel Xeon).", "The learned potential PET-OMat, screening and relaxations of candidate slabs, 3 runs (at most 112 atoms): from 56 s (1 face) to 3.3 min (13 faces) on 16 vCPUs (AMD EPYC), summing to 5.5 min.", "r²SCAN relaxation in a fixed cell, 4 runs (cell with vacuum): from 28 s (30 atoms, 64 k-points, 6 steps) to 88 s (80 atoms, 24 k-points, 6 steps) on 16 vCPUs, summing to 4.0 min.", "r²SCAN single point, 7 runs: from 10 s (30 atoms, 121 k-points, cell with vacuum) to 1.8 min (10 atoms, 1,980 k-points) on 16 vCPUs, summing to 5.2 min.", "Together these used 3.9 vCPU-hours.", "These runs were for 4 cuts of its faces together."]}}